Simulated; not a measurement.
{"film": "amorphous Zr₂Al₂O₇", "guest": "Zn", "method": "Plane-wave PAW DFT in our DFT code, at Γ, in fixed periodic cells with one added atom of the guest. Many starts were proposed by a learned potential, and r²SCAN found every structure here, with a cutoff of 330 eV, coarse grids and a held total spin. Energies are single points at those structures, with a free spin and the program's search for lower electronic states, in r²SCAN, r²SCAN+rVV10 and PBEsol at 570 eV, and in HSE06 and DD-PBE0 at 510 eV. (The cutoffs are smooth, and the program's warnings quote their upper ends, 10% higher.) Another method may prefer another site, spin or path than r²SCAN's. DD-PBE0 is PBE0 with 1/ε∞ of exact exchange, here 0.26. A full shell with a wide gap was tested for a magnetic state only in r²SCAN. There is no spin–orbit coupling, and no thermal or zero-point term. A cell's highest filled and lowest empty Kohn–Sham levels are given where they lie at the guest, shifted for its images, which can put them outside the gap.", "cells": "The film is modelled by 6 periodic cells, with no surface, which were chosen from 8 for a low energy and a wide gap. First the learned potential PET-MAD-S 1.6 quenched them from the melt at a median rate of about 60 K/ps, with springs to keep hot anions from pairing. r²SCAN, in an earlier build of our DFT code, then aged each by keeping whichever of over 100 local disturbances lowered it, and r²SCAN+rVV10 relaxed it to zero stress. This record uses 2 of them.", "check_against_measurements": "We found no measured energy of solution or charge level to check these against. Ten ions' bonds in silica, two silicate glasses and As₂Se₃ were a mean of 3.7% from those in X-ray absorption, and mostly too long, which missed our mark of 3%. The measured ions have compensating charges nearby, which these lack, and six are in a glass of another composition.", "known_errors": "Cells scatter by a median 0.14 eV, and in 10 trials another seed's first search moved the stablest energy by a mean of 0.15 eV (each about 6% of a typical one), and at worst by 0.65 eV. In cells four times as large, 9 energies at charge +1 moved by a mean of 0.02 eV (about 1%), 16 at +2 by 0.10 eV (2%), and 10 at higher charges by 0.25 eV (5%), and at worst by 0.53 eV. About a tenth of charged sites have a potential that is centred away from the guest, and can be further off. VASP's r²SCAN, at the same structures, differed from 21 energies of solution by a mean of 0.04 eV (1.5%). A search twice as hard found a site over 0.1 eV lower for 16 of 81 charges, and ended that much higher for 3. Real films have rarer and deeper sites, and other defects, than a few small cells do, and their density may differ.", "film_alone": {"atoms_in_a_cell": {"Al": 20, "O": 70, "Zr": 20}, "density_g_per_cm3": 4.74, "r²SCAN_permittivity_at_Γ_as_a_median_of_three_cells": {"static": 15.85, "optical": 3.91}, "gap_at_Γ_eV": {"r²SCAN": 4.27, "r²SCAN+rVV10": 4.26, "PBEsol": 3.74, "HSE06": 5.4, "DD-PBE0": 6.26}}, "definitions": "An energy of solution is that of moving one atom from its own crystal (hcp Zn, relaxed in each semilocal method on a dense mesh), or from the vacuum, to the lowest site found in a cell. Any electrons go to or from the middle of that method's gap. A real contact sets another Fermi level, and each eV higher adds the charge × 1 eV, so a negative energy needn't mean that the metal dissolves. A charge is the whole cell's, and needn't be the guest's oxidation state. Its images are corrected by Kumagai and Oba's scheme. Charges from 0 to +2 were tried. A learned potential relaxed over 100 starts in a cell, in its voids and its bonds, and at each charge r²SCAN relaxed the lowest few and some others. In cell 1 r²SCAN also started from low sites found there for W, Pt and Ca. In cell 2 r²SCAN also started from low sites found there for Sn, Ge and Pt. The guest replaces no atom, so a slow reaction with the film could end lower. A charge has values only if r²SCAN leaves no loose electron, hole or spin in the film in at least half of the cells, though the film's own bonds may take up or give a pair of electrons. A level under 0 or over the gap lies in a band. Two of the film's atoms count as bonded up to 0.33 Å over their covalent radii's sum, unless both are Si, Ge, B or P and they share two or more N, O or C neighbours. A bond is listed as broken or made only if their distance also changes by over 0.5 Å, and a metal's contacts with metals, Si or Ge aren't listed.", "stablest_charge_at_mid-gap": {"r²SCAN": "+2", "r²SCAN+rVV10": "+2", "PBEsol": "+2", "HSE06": "+2", "DD-PBE0": "+2"}, "its_mean_energy_of_solution_eV": {"from_its_crystal": {"r²SCAN": -0.68, "r²SCAN+rVV10": -0.82, "PBEsol": -0.71}, "from_the_free_atom": {"r²SCAN": -2.15, "r²SCAN+rVV10": -2.51, "PBEsol": -2.3, "HSE06": -2.29, "DD-PBE0": -2.37}}, "methods_agree_on": {"the_sign_from_its_crystal": true, "the_sign_from_the_free_atom": true}, "by_charge": {"+2": {"mean_from_its_crystal_eV": {"r²SCAN": -0.68, "r²SCAN+rVV10": -0.82, "PBEsol": -0.71}, "mean_from_the_free_atom_eV": {"r²SCAN": -2.15, "r²SCAN+rVV10": -2.51, "PBEsol": -2.3, "HSE06": -2.29, "DD-PBE0": -2.37}, "r²SCAN_lowest_sites": {"cell 1": {"from_its_crystal_eV": -0.73, "charge_correction_in_that_eV": 0.14, "film's_bonds_changed": {"broken": {"Al–O": 9, "Zr–O": 19}, "made": {"Al–O": 15, "Zr–O": 19}}, "neighbours_Å": "O 1.94, O 1.96, O 1.97, O 1.99", "guest's_Bader_charge_e": 1.32, "cell's_moment_μB": 0, "atoms_within_3.6_Å_of_the_guest_xyz": "O 1.05 -0.13 1.63; O -1.34 -1.40 0.23; O -1.53 1.24 0.09; O 1.35 -0.23 -1.44; O -0.95 0.53 -2.73; O -0.14 -2.49 -1.73; Zr -2.94 -0.02 0.84; Al -1.80 -1.90 -1.59; Al 0.89 0.89 -2.85; Al -1.11 2.91 0.51; Zr -0.22 -0.56 3.20; O -1.93 0.25 2.63; Zr 3.19 -0.70 -0.51; O 2.10 2.35 -1.28; Al 2.16 2.59 0.53; Al 1.19 -1.88 -2.62; O 0.60 3.44 0.30; O -0.87 2.62 2.29"}, "cell 2": {"from_its_crystal_eV": -0.62, "charge_correction_in_that_eV": 0.34, "film's_bonds_changed": {"broken": {"Zr–O": 3}, "made": {"Al–O": 1, "Zr–O": 3}}, "neighbours_Å": "O 2.00, O 2.00, O 2.01, O 2.03", "guest's_Bader_charge_e": 1.34, "cell's_moment_μB": 0, "atoms_within_3.6_Å_of_the_guest_xyz": "O -0.78 1.18 1.41; O 1.28 -1.54 0.09; O -1.71 -1.04 -0.23; O 0.53 1.77 -0.85; O -0.19 0.37 -2.78; Al -0.20 2.72 0.73; O -0.28 -1.22 2.72; Al -3.14 0.03 -0.35; Zr 1.24 -2.15 -1.98; Zr -1.92 0.09 2.67; Al 2.89 -1.27 0.92; O -2.67 1.23 -1.54; O 2.41 -0.47 -2.26; O 3.11 1.23 0.20; O 2.50 -0.30 2.29; Zr -1.09 2.32 -2.30; Al 1.50 0.99 -2.96; O 1.58 2.92 1.10; Al 2.26 2.70 -0.59"}}}}, "charges_with_no_value": {"0": "In r²SCAN an electron lies in the film, away from the guest, in most or all of the cells.", "+1": "In r²SCAN an electron lies in the film, away from the guest, in most or all of the cells."}, "run_times": ["the guest's starting places, by geometry alone, 2 runs: 7 to 13 s each on 4 vCPUs (Intel Xeon).", "relaxations with a learned potential, and not DFT, 12 runs (111 atoms): 6 to 28 s each on one shared H100.", "relaxations at each charge, in r²SCAN at the searches' cutoff, in our DFT code, 2 runs (111 atoms): 884 to 1,758 s each on 8 vCPUs (Intel Xeon).", "relaxations at each charge, in r²SCAN at the searches' cutoff, in our DFT code, 7 runs (111 atoms): 119 to 994 s each on 4 vCPUs (AMD EPYC 9755).", "relaxations of the film with the guest taken out, in r²SCAN at the searches' cutoff, in our DFT code, 4 runs (110 atoms): 213 to 442 s each on 4 vCPUs (AMD EPYC, AMD EPYC 9755).", "single points in r²SCAN, with the search for lower states, in our DFT code, 4 runs (110 atoms): 68 to 244 s each on 8 vCPUs (AMD EPYC 9755).", "single points in r²SCAN, then r²SCAN+rVV10, then PBEsol, with the search for lower states, in our DFT code, 8 runs (110 to 111 atoms): 90 to 921 s each on 8 vCPUs (AMD EPYC, AMD EPYC 9755, Intel Xeon).", "single points in HSE06, then DD-PBE0, with the search for lower states, in our DFT code, 2 runs (110 atoms): 14 to 20 s each on one H200.", "single points in HSE06, then DD-PBE0, with the search for lower states, in our DFT code, 6 runs (111 atoms): 15 to 44 s each on one H100.", "the free atom in r²SCAN, in our DFT code (1 atoms): 19 s on 8 vCPUs (AMD EPYC).", "the free atom in r²SCAN+rVV10, in our DFT code (1 atoms): 18 s on 8 vCPUs (AMD EPYC).", "the free atom in PBEsol, in our DFT code (1 atoms): 8 s on 8 vCPUs (AMD EPYC).", "the free atom in HSE06, in our DFT code (1 atoms): 29 s on 8 vCPUs (AMD EPYC).", "the free atom in DD-PBE0, in our DFT code (1 atoms): 57 s on 8 vCPUs (AMD EPYC).", "the guest's own crystal, relaxed in r²SCAN, in our DFT code (2 atoms): 11 s on 8 vCPUs (AMD EPYC).", "the guest's own crystal, relaxed in r²SCAN+rVV10, in our DFT code (2 atoms): 12 s on 8 vCPUs (AMD EPYC).", "the guest's own crystal, relaxed in PBEsol, in our DFT code (2 atoms): 8 s on 8 vCPUs (AMD EPYC)."]}